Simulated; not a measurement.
{"material": "AlN with Be on 8.33% of the cation sites and Zr on 8.33% of the cation sites, stress-free", "wanted": "its permittivity, stiffness and piezoelectric constants", "series": ["AlN with 4 X on cation sites and 4 Zr on cation sites, in a cell of 48 formula units, stress-free: the element X changes", "AlN with 4 Be on cation sites and 4 X on cation sites, in a cell of 48 formula units, stress-free: the element X changes", "AlN with n Be on cation sites and n Zr on cation sites, in a cell of 48 formula units, stress-free: the number n changes"], "method": "Plane-wave PAW DFT in our DFT code, at 0 K, in a neutral periodic cell of 48 formula units, Al40Be4Zr4N48, with a smooth cutoff centred at 570 eV (510 in HSE06). Structures were searched with the learned potential PET-MAD, and relaxed on the forces of r²SCAN+rVV10. The cations are in one fixed quasi-random arrangement. The cell's a and c are relaxed, and it keeps its hexagonal shape. Values in r²SCAN, PBEsol, LDA and HSE06 are each relaxed again in that functional, on its own lattice. Gaps are between the last filled and the first empty level on four k-points that include Γ, after a search for lower electronic states. Optical permittivities and Born charges are by perturbation theory, on k-points that our DFT code refines. The ions' harmonic response, the stiffness and the Berry phases are by finite differences on the k-point (¼, ¼, ¼), and in HSE06 on those four points.", "definitions": "Permittivities are relative and at fixed strain, stiffnesses are at fixed field, and piezoelectric constants are the proper ones. All are those of one domain, with no part from moving walls, hopping defects or a change of phase. Axis 3 is c, from a cation to the anion that it bonds along c, and the tensors are averaged about it. d33f = e33/C33 and e31f = e31 − e33·C13/C33 are a clamped film's, kt² = e33²/(e33² + ε₀·ε33·C33), and the sound speed is the longitudinal one at open circuit. The effective polar frequency is that at which one vibration with all the Born charges' strength would give the ions' part of the permittivity. The shifts are means along axis 3, for a field or a strain along it, and linearity is tested only there. Coordinations are Hoppe's effective ones.", "known_errors": ["Mean errors of r²SCAN+rVV10 against measurements at room temperature, with marks that were set beforehand: undoped wurtzites' stiffness, 5% on 15 values (mark 10%); undoped wurtzites' piezoelectric constants, 17% on 6 values (mark 20%); undoped wurtzites' static permittivity, 8% on 5 values (mark 15%); AlScN's stiffness, 5% on 14 values (mark 10%) and 8% on 6 changes with doping (mark 50%); AlScN's piezoelectric constants e, 10% on 11 values (mark 20%) and 22% on 2 changes with doping (mark 50%); AlScN's piezoelectric constants d, 13% on 7 values (mark 30%); d33 in wurtzite alloys other than AlScN, 57% on 4 values (mark 30%), which misses; their gain in d33, 37% on 6 changes with doping (mark 50%); AlN alloys' coupling, 36% on 7 values (mark 30%) and 65% on 2 changes with doping (mark 50%), which misses; AlN alloys' sound speed, 6% on 5 values (mark 7%) and 20% on 3 changes with doping (mark 50%); AlN alloys' static permittivity, 19% on 8 values (mark 20%); wurtzites' optical permittivity, 12% on 11 values (mark 10%) and 37% on 5 changes with doping (mark 50%), which misses.", "For AlN and its alloys alone, the sizes were off by these amounts: static permittivity −35 to +15% (9 values); constants e −13 to +24% (14 values); constants d −22 to +28% (9 values); coupling −4 to +94% (7 values); stiffness −16 to +14% (19 values); optical permittivity −6 to −3% (3 values).", "Most alloys' measured values are films' or resonators', and laboratories differ by up to about half, so that error may not all be the method's. Strained films, GaN's piezoelectric constants and hosts other than AlN, GaN and ZnO weren't checked against measurements.", "Against denser k-meshes, in three alloys, the semilocal permittivities, stiffnesses and e33 moved by 0.2% at most, and the shears' e by under 2%.", "In 8 polar cells VASP, along our DFT code's patterns of shifts, differed on average by 12.6% in the ions' part of ε33, 1.2% in e33 and 0.3% in C33.", "In 12 nitride alloys, the standard deviation between two or three quasi-random arrangements was 0 to 8% in e33, 1 to 12% in d33f and 0 to 5% in ε33."], "phases": {"wurtzite": {"static_permittivity_33": {"r²SCAN+rVV10": 13.16, "r²SCAN": 13.48, "PBEsol": 13.65, "LDA": 13.27, "HSE06": 13.49}, "static_permittivity_11": {"r²SCAN+rVV10": 9.03, "r²SCAN": 9.07, "PBEsol": 9.53, "LDA": 9.32, "HSE06": 8.95}, "optical_permittivity_33": {"r²SCAN+rVV10": 4.88, "r²SCAN": 4.86, "PBEsol": 5.35, "LDA": 5.26, "HSE06": 4.73}, "optical_permittivity_11": {"r²SCAN+rVV10": 4.62, "r²SCAN": 4.6, "PBEsol": 5.03, "LDA": 4.96, "HSE06": 4.49}, "e33_C_per_m2": {"r²SCAN+rVV10": 1.89, "r²SCAN": 1.79, "PBEsol": 2.11, "LDA": 2.2, "HSE06": 1.88}, "e31_C_per_m2": {"r²SCAN+rVV10": -0.66, "r²SCAN": -0.63, "PBEsol": -0.69, "LDA": -0.73, "HSE06": -0.66}, "e15_C_per_m2": {"r²SCAN+rVV10": -0.29, "r²SCAN": -0.27, "PBEsol": -0.32, "LDA": -0.35, "HSE06": -0.29}, "d33_pm_per_V": {"r²SCAN+rVV10": 8.7, "r²SCAN": 8.2, "PBEsol": 10.9, "LDA": 11.0, "HSE06": 8.9}, "d31_pm_per_V": {"r²SCAN+rVV10": -3.4, "r²SCAN": -3.2, "PBEsol": -4.2, "LDA": -4.2, "HSE06": -3.4}, "d15_pm_per_V": {"r²SCAN+rVV10": -2.7, "r²SCAN": -2.5, "PBEsol": -3.2, "LDA": -3.3, "HSE06": -2.6}, "d33f_pm_per_V": {"r²SCAN+rVV10": 6.1, "r²SCAN": 5.78, "PBEsol": 7.43, "LDA": 7.44, "HSE06": 6.18}, "e31f_C_per_m2": {"r²SCAN+rVV10": -1.39, "r²SCAN": -1.31, "PBEsol": -1.58, "LDA": -1.66, "HSE06": -1.41}, "thickness_coupling_kt2_percent": {"r²SCAN+rVV10": 9.0, "r²SCAN": 8.0, "PBEsol": 11.5, "LDA": 12.2, "HSE06": 8.9}, "C33_GPa": {"r²SCAN+rVV10": 310, "r²SCAN": 310, "PBEsol": 284, "LDA": 296, "HSE06": 305}, "C11_GPa": {"r²SCAN+rVV10": 364, "r²SCAN": 363, "PBEsol": 340, "LDA": 355, "HSE06": 364}, "C12_GPa": {"r²SCAN+rVV10": 141, "r²SCAN": 138, "PBEsol": 137, "LDA": 145, "HSE06": 141}, "C13_GPa": {"r²SCAN+rVV10": 119, "r²SCAN": 117, "PBEsol": 119, "LDA": 126, "HSE06": 121}, "C44_GPa": {"r²SCAN+rVV10": 109, "r²SCAN": 110, "PBEsol": 100, "LDA": 104, "HSE06": 111}, "sound_speed_along_c_km_per_s": {"r²SCAN+rVV10": 9.82, "r²SCAN": 9.78, "PBEsol": 9.55, "LDA": 9.67, "HSE06": 9.72}, "gap_eV": {"r²SCAN+rVV10": 3.07, "r²SCAN": 3.09, "PBEsol": 2.65, "LDA": 2.64, "HSE06": 3.9}, "lattice_constants_A": {"r²SCAN+rVV10": [3.136, 4.951], "r²SCAN": [3.139, 4.959], "PBEsol": [3.143, 4.952], "LDA": [3.119, 4.911], "HSE06": [3.137, 4.942]}, "what_explains_them_in_r²SCAN+rVV10": {"c_over_a": 1.579, "mean_u": 0.3859, "least_and_most_buckling_of_a_column_A": [0.42, 0.66], "volume_per_cation_site_A3": 21.08, "density_g_per_cm3": 3.533, "by_element": {"Al": {"coordination": 4.0, "bond_A": 1.892, "bader_charge_e": 2.5, "born_charge_11_33_e": [2.57, 2.75], "shift_against_N_pm_per_MV_per_cm": 0.27, "shift_against_N_pm_per_percent_of_strain": 1.06}, "Be": {"coordination": 3.9, "bond_A": 1.838, "bader_charge_e": 1.73, "born_charge_11_33_e": [1.83, 1.94], "shift_against_N_pm_per_MV_per_cm": 0.56, "shift_against_N_pm_per_percent_of_strain": -0.32}, "Zr": {"coordination": 4.0, "bond_A": 2.046, "bader_charge_e": 2.29, "born_charge_11_33_e": [3.84, 4.31], "shift_against_N_pm_per_MV_per_cm": 0.65, "shift_against_N_pm_per_percent_of_strain": 2.02}, "N": {"coordination": 3.9, "bond_A": 1.898, "bader_charge_e": -2.42, "born_charge_11_33_e": [-2.61, -2.81]}}, "effective_polar_frequency_11_33_per_cm": [627, 493], "ions'_part_of_the_permittivity_33": {"linear": 8.28, "between fields of ±1 MV/cm": 8.29}, "with_the_ions_clamped": {"e33_C_per_m2": -0.49, "C33_GPa": 442}, "ions'_part_of_e33_C_per_m2": {"linear": 2.38, "between strains of ±0.5%": 2.37}}}}, "changes": {"from": "AlN, stress-free", "the wurtzite phase's static permittivity along c": {"r²SCAN+rVV10": 4.01, "r²SCAN": 4.31, "PBEsol": 3.86, "LDA": 3.74, "HSE06": 4.34, "methods_agree_on_the_sign": "yes"}, "the wurtzite phase's e33, in C/m²": {"r²SCAN+rVV10": 0.38, "r²SCAN": 0.33, "PBEsol": 0.52, "LDA": 0.56, "HSE06": 0.35, "methods_agree_on_the_sign": "yes"}, "the wurtzite phase's d33 with its plane clamped, in pm/V": {"r²SCAN+rVV10": 2.18, "r²SCAN": 1.97, "PBEsol": 2.95, "LDA": 3.01, "HSE06": 2.16, "methods_agree_on_the_sign": "yes"}, "the wurtzite phase's thickness coupling kt², in %": {"r²SCAN+rVV10": 2.2, "r²SCAN": 1.6, "PBEsol": 3.9, "LDA": 4.3, "HSE06": 1.8, "methods_agree_on_the_sign": "yes"}, "the wurtzite phase's C33, in GPa": {"r²SCAN+rVV10": -74, "r²SCAN": -74, "PBEsol": -70, "LDA": -75, "HSE06": -76, "methods_agree_on_the_sign": "yes"}}, "r²SCAN+rVV10_structure_of_the_wurtzite_phase": {"cell_A": [[9.407, 0.0, 0.0], [0.0, 10.863, 0.0], [0.0, 0.0, 9.901]], "fractional_positions": {"Al": "0.9982 0.9994 0.9980; 0.1669 0.2466 0.9995; 0.0028 0.1604 0.2521; 0.1691 0.4092 0.2480; 0.0013 0.9983 0.5018; 0.1671 0.2417 0.5020; 0.0016 0.1645 0.7503; 0.1657 0.4146 0.7557; 0.0046 0.5035 0.9949; 0.1625 0.7564 0.9882; 0.0026 0.6745 0.2541; 0.1671 0.9256 0.2558; 0.9992 0.5011 0.5073; 0.1681 0.7596 0.5082; 0.0030 0.6685 0.7497; 0.1718 0.9189 0.7457; 0.3362 0.0019 0.9971; 0.5015 0.2441 0.9952; 0.3327 0.1640 0.2544; 0.4974 0.4023 0.2464; 0.5022 0.2416 0.5051; 0.3357 0.1673 0.7467; 0.3368 0.4943 0.9796; 0.5002 0.7606 0.9824; 0.4979 0.9305 0.2531; 0.4954 0.7621 0.5139; 0.4976 0.9221 0.7500; 0.8311 0.2391 0.9929; 0.6641 0.1573 0.2472; 0.6649 0.9991 0.4997; 0.8326 0.2445 0.5066; 0.6628 0.1650 0.7539; 0.8317 0.4143 0.7554; 0.6607 0.4970 0.9842; 0.8345 0.7564 0.9919; 0.8339 0.9239 0.2467; 0.6684 0.4959 0.5160; 0.8353 0.7538 0.5087; 0.6614 0.6657 0.7516; 0.8301 0.9203 0.7549", "Be": "0.3336 0.0026 0.5069; 0.5049 0.4089 0.7611; 0.3325 0.6705 0.7580; 0.6648 0.0004 0.0014", "Zr": "0.3271 0.6673 0.2250; 0.3387 0.4996 0.5147; 0.8362 0.4115 0.2404; 0.6657 0.6733 0.2475", "N": "0.0015 0.0007 0.1910; 0.1639 0.2465 0.1927; 0.9979 0.1652 0.4428; 0.1575 0.4115 0.4406; 0.9991 0.9990 0.6921; 0.1659 0.2509 0.6919; 0.0016 0.1653 0.9407; 0.1640 0.4134 0.9445; 0.0160 0.5103 0.1892; 0.1515 0.7643 0.1843; 0.0013 0.6677 0.4455; 0.1697 0.9212 0.4453; 0.9990 0.4995 0.6969; 0.1727 0.7479 0.6978; 0.9987 0.6679 0.9398; 0.1672 0.9207 0.9381; 0.3306 0.0027 0.1896; 0.5005 0.2416 0.1898; 0.3341 0.1647 0.4441; 0.5149 0.4091 0.4374; 0.3339 0.0030 0.6858; 0.5010 0.2549 0.6941; 0.3317 0.1674 0.9398; 0.5014 0.4097 0.9368; 0.3349 0.4814 0.1863; 0.4997 0.7699 0.1789; 0.3343 0.6782 0.4389; 0.4967 0.9208 0.4434; 0.3345 0.5041 0.7168; 0.4925 0.7492 0.7032; 0.3318 0.6676 0.9586; 0.5040 0.9251 0.9398; 0.6666 0.9973 0.1879; 0.8345 0.2337 0.1869; 0.6696 0.1651 0.4400; 0.8340 0.4162 0.4505; 0.6667 0.0006 0.6889; 0.8334 0.2488 0.6967; 0.6660 0.1596 0.9432; 0.8357 0.4143 0.9528; 0.6519 0.4946 0.1805; 0.8449 0.7567 0.1867; 0.6641 0.6660 0.4575; 0.8335 0.9152 0.4400; 0.6634 0.4964 0.7040; 0.8322 0.7505 0.6974; 0.6669 0.6674 0.9471; 0.8294 0.9209 0.9444"}}, "run_times": ["one phase's search with PET-MAD, and its r²SCAN+rVV10 relaxations in our DFT code, 2 runs (96 atoms): 115 to 259 s each on 8 vCPUs (Intel Xeon).", "r²SCAN+rVV10 relaxations and responses to fields and strains, for 1 phase, in our DFT code (96 atoms): 955 s on 16 vCPUs (Intel Xeon).", "the phases relaxed again in r²SCAN, in our DFT code, with steps from PET-MAD (96 atoms): 90 s on 8 vCPUs (Intel Xeon).", "r²SCAN relaxations and responses to fields and strains, for 1 phase, in our DFT code (96 atoms): 497 s on 16 vCPUs (Intel Xeon).", "the phases relaxed again in PBEsol, in our DFT code, with steps from PET-MAD (96 atoms): 46 s on 8 vCPUs (Intel Xeon).", "PBEsol relaxations and responses to fields and strains, for 1 phase, in our DFT code (96 atoms): 679 s on 16 vCPUs (Intel Xeon).", "the phases relaxed again in LDA, in our DFT code, with steps from PET-MAD (96 atoms): 48 s on 8 vCPUs (Intel Xeon).", "LDA relaxations and responses to fields and strains, for 1 phase, in our DFT code (96 atoms): 366 s on 16 vCPUs (Intel Xeon).", "HSE06 relaxations and responses to fields and strains, for 1 phase, in our DFT code (96 atoms): 4,132 s on 16 vCPUs (Intel Xeon 6975P-C)."]}